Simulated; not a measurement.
{"formula": "Ba4PbAt4", "space_group": "C2/m", "property": "Bader charges", "method": {"name": "r²SCAN+rVV10, with Bader's analysis of the density", "program": "our DFT code", "known_error": "In our tests on over 100 crystals, our DFT code's and VASP's mean charges of an element differed by 0.01 e in the median, and by about 0.3 e at most, in perchlorates, where our DFT code's match a calculation with all the electrons."}, "notes": ["A Bader charge is not an oxidation state: in a salt it's usually smaller, and in an alloy it also counts how the atoms share the space.", "Our own script averages the atoms' charges, and gives any maximum of the density on a bond between two like atoms of a non-metal or metalloid to those atoms.", "The values leave out spin–orbit coupling.", "The remaining notes are on the crystal's structure and ground state.", "Nearly all the compounds of At from which the hull is built are copies of like elements' compounds, so a missing competing phase is likelier than usual.", "Spin–orbit coupling, left out unless a result names it, is strong in At. In our r²SCAN tests it raised four astatides' formation energies by 0.2 eV per At atom, lowered KAtF₄'s by as much, and narrowed the astatides' gaps by up to 0.9 eV.", "The ground state's two gaps alone don't show whether spin–orbit coupling has inverted the bands.", "Without spin–orbit coupling, the gap in r²SCAN+rVV10 of a compound of Pb, Bi or Po can be far wider than the real one, as it is in PbTe and Bi₂Te₃.", "With spin–orbit coupling a gap in r²SCAN+rVV10 is usually too narrow, unless the bands are inverted, so it needn't be nearer the real one than the gap without."], "values": {"mean_charges_e": {"Ba": 1.32, "Pb": -2.12, "At": -0.79}, "mean_basin_volumes_Å3": {"Ba": 32.1, "Pb": 64.4, "At": 63.7}}, "structure": {"cell": {"a": 16.621, "b": 5.134, "c": 12.125, "beta": 118.57}, "sites": [["Ba", "4i", 0.1832, 0, 0.2881], ["Ba", "4i", 0.4087, 0, 0.0937], ["Pb", "2a", 0, 0, 0], ["At", "4i", 0.1946, 0, 0.7875], ["At", "4i", 0.3987, 0, 0.5822]], "relaxed_in": "r²SCAN+rVV10", "starting_structure": "a guess, made by putting other elements into another crystal's structure, with its cell estimated from like compounds, by learned potentials and a fit to DFT's volumes"}, "ground_state": {"method": "r²SCAN+rVV10", "program": "our DFT code", "energy_above_hull_meV_per_atom": 12, "magnetic_order": "none"}, "run_times": {"this_property": ["Our DFT code, r²SCAN+rVV10 single point with Bader charges (9 atoms, 108 k-points): 27 s on 16 vCPUs (Intel Xeon)."]}}